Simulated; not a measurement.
{"formula": "Hf3Nb2Ga3", "space_group": "P6_3/mcm", "property": "relaxed structure and formation energy", "method": {"name": "r²SCAN", "program": "dft", "known_error": "On alloys and other crystals with few anions or none in our tests, it missed measured formation enthalpies by 0.05 eV per atom and volumes by 1.5% on average. Its competing phases and elements may have used one too. Put on one zero, their energies agreed within 0.13 meV per atom in nine of ten, but about one magnetic run in fifty ended in another state."}, "notes": ["A learned potential took the relaxation's first steps, and DFT finished it. No distortion of lower symmetry was looked for, except any that an order of spins or orbitals brings, so the crystal may be unstable against one.", "The values with spin–orbit coupling rest on a further run, with no atom moved. All the others leave it out.", "The hull is built from a list of measured and predicted phases of these elements, in the same method. Most of those were relaxed by a learned potential and then loosely by DFT, which in a few left the potential's cell as it was.", "In our tests the cohesive energies of 22 transition metals missed by 0.4 eV per atom on average, and a compound carries its elements' errors in proportion.", "The states at the Fermi level are averaged over about 0.1 eV.", "The formation energy is relative to hcp Hf, bcc Nb and α-Ga.", "Our list of phases has no other structure of this formula, so none was compared."], "structure": {"cell": {"a": 7.9, "c": 5.437}, "sites": [["Hf", "6g", 0.2472, 0, 0.25], ["Nb", "4d", "1/3", "2/3", 0], ["Ga", "6g", 0.6039, 0, 0.25]], "relaxed_in": "r²SCAN", "before_relaxation": {"source": "a measured one from the Crystallography Open Database", "space_group": "P6_3/mcm", "cell": {"a": 7.879, "c": 5.447}, "sites": [["Hf", "6g", 0.244, 0, 0.25], ["Nb", "4d", "1/3", "2/3", 0], ["Ga", "6g", 0.61, 0, 0.25]]}}, "values": {"formation_energy_eV_per_atom": -0.536, "energy_above_hull_meV_per_atom": 0, "cohesive_energy_eV_per_atom": 5.59, "band_gap_eV": 0.0, "states_at_fermi_level_per_eV_per_atom": 0.36, "unenhanced_sommerfeld_coefficient_mJ_per_K2_per_mol_of_atoms": 0.85, "density_g_per_cm3": 10.52, "volume_Å3_per_atom": 18.36, "magnetic_order": "none", "formation_energy_with_spin_orbit_eV_per_atom": -0.537, "band_gap_with_spin_orbit_eV": 0.0, "states_at_fermi_level_with_spin_orbit_per_eV_per_atom": 0.37, "dimensions_of_bonding": 3, "is_polar": false, "nearest_neighbours_Å": {"Nb–Nb": 2.72, "Hf–Ga": 2.74}, "neighbours": {"Hf": "5 Ga (2 at 2.74, 1 at 2.82 and 2 at 2.96 Å), 4 Nb at 3.32 Å and 6 Hf (4 at 3.35 and 2 at 3.38 Å)", "Nb": "2 Nb at 2.72 Å, 6 Ga at 2.78 Å and 6 Hf at 3.32 Å", "Ga": "5 Hf (2 at 2.74, 1 at 2.82 and 2 at 2.96 Å), 4 Nb at 2.78 Å and 2 Ga at 3.18 Å"}, "lowest_mixture_of_other_formulas": [{"formula": "HfNb2Ga2", "space_group": "P4/mbm", "share_of_atoms": 0.536, "formation_energy_eV_per_atom": -0.479, "structure_is_from": "Alexandria"}, {"formula": "Hf5Ga3", "space_group": "P6_3/mcm", "share_of_atoms": 0.429, "formation_energy_eV_per_atom": -0.513, "structure_is_from": "the Materials Project"}, {"formula": "Nb", "share_of_atoms": 0.036}], "energy_above_that_mixture_meV_per_atom": -60}, "measured": ["Measured at an unlisted temperature: a = 7.879 Å and c = 5.447 Å (Metallofizika 4, 179, 1982; COD 1523236). The relaxed volume is 0.3% larger. In the measured cell, the relaxed fractional coordinates put every atom within 0.05 Å of its measured place.", "Measured: volume 18.30 Å³/atom (diffraction)."], "notes_on_the_results": {"notes": ["The relaxed crystal is itself among the listed phases, one from the Materials Project, and the Materials Project or the COD lists a sample in its space group.", "No lower state came from starting with parallel or opposed spins."]}, "run_times": {"relaxation_and_ground_state": ["The learned potential PET-MAD, first guess at the structure, which DFT may not use (16 atoms): 12 s on 4 vCPUs (AMD EPYC).", "r²SCAN single point, 10 runs (16 atoms): from 11 s (175 k-points, light settings) to 51 s (175 k-points, spin-polarised, light settings) on 4 vCPUs, summing to 4.7 min.", "r²SCAN single point, 3 runs (spin-polarised, light settings): from 14 s (16 atoms, 175 k-points) to 57 s (32 atoms, 126 k-points) on 16 vCPUs (AMD EPYC), summing to 1.9 min.", "r²SCAN relaxation, 2 runs (16 atoms, 4 steps): 11 s (175 k-points) and 16 s (441 k-points) on 16 vCPUs (AMD EPYC).", "r²SCAN single point with band energies (16 atoms, 175 k-points, bands at 96 k-points): 16 s on 16 vCPUs (AMD EPYC).", "r²SCAN single point with density of states (16 atoms, 96 k-points, 768-point k-mesh for the density of states): 13 s on 16 vCPUs (AMD EPYC).", "r²SCAN+SOC single point with density of states (16 atoms, 96 k-points, 768-point k-mesh for the density of states): 56 s on 16 vCPUs (AMD EPYC).", "Together these used 80 vCPU-minutes."]}}